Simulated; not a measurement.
{"formula": "Cs3CaSn2Br9", "space_group": "P-3m1", "property": "spin–orbit splittings at the band edges", "method": {"name": "r²SCAN with spin–orbit coupling", "program": "dft", "known_error": "In our tests on 11 semiconductors with no atom heavier than tellurium, r²SCAN's split-off energies were typically 5% under the measured ones (in Carrier and Wei, arXiv:cond-mat/0403409), while its gaps are usually too narrow, and its spin splittings have had only one test against measurement (Sakano et al., arXiv:1205.3005)."}, "notes": ["The bands, and so the gap, were made self-consistent with spin–orbit coupling, with no atom moved.", "The crystal has an inversion, which with time reversal keeps every level twofold, so no band's spins are split.", "The remaining notes are on the crystal's structure and ground state.", "The gap of a halide in r²SCAN+rVV10 is typically 25 to 35% too narrow, by our tests.", "With spin–orbit coupling a gap in r²SCAN+rVV10 is usually too narrow, so it needn't be nearer the real one than the gap without."], "values": {"r²SCAN_gap_without_the_coupling_eV": 2.3, "r²SCAN_gap_with_the_coupling_eV": 2.15, "valence_top_at": "Γ", "conduction_bottom_at": "Γ", "valence_spin_splitting_meV": 0, "valence_spin_splitting_coefficient_α_eV_Å": 0, "conduction_spin_splitting_meV": 0, "conduction_spin_splitting_coefficient_α_eV_Å": 0}, "structure": {"cell": {"a": 8.133, "c": 9.961}, "sites": [["Cs", "1a", 0, 0, 0], ["Cs", "2d", "1/3", "2/3", 0.3362], ["Ca", "1b", 0, 0, 0.5], ["Sn", "2d", "1/3", "2/3", 0.8321], ["Br", "3e", 0.5, 0, 0], ["Br", "6i", 0.1641, 0.8359, 0.6639]], "relaxed_in": "r²SCAN+rVV10", "starting_structure": "a calculated one from the Alexandria database"}, "ground_state": {"method": "r²SCAN+rVV10", "program": "dft", "energy_above_hull_meV_per_atom": 18, "magnetic_order": "none"}, "notes_on_the_results": {"notes": ["Without the coupling, the conduction edge at Γ has three levels within 302 meV. With it, the second pair of levels there lies 423 meV higher than the first, and the third 576 meV higher. The closest fit to one threefold level has a split-off energy of 418 meV. That doesn't count as a value, since levels so far apart may be unrelated, and fit by chance.", "Without the coupling, the valence edge isn't a threefold level that lies clear of the other bands, so it gets no split-off energy."]}, "run_times": {"this_property": ["r²SCAN single point, 2 runs (15 atoms): 12 s (18 k-points) and 25 s (100 k-points) on 4 vCPUs (Intel Xeon).", "r²SCAN single point with band energies (15 atoms, 18 k-points, bands at 50 k-points): 17 s on 16 vCPUs (Intel Xeon).", "r²SCAN single point with band energies (15 atoms, 18 k-points, bands at 4 k-points): 13 s on 4 vCPUs (Intel Xeon).", "r²SCAN+SOC single point with band energies (15 atoms, 18 k-points, with a search for the band edges over many further k-points): 16 s on 16 vCPUs (Intel Xeon).", "Together these used 12 vCPU-minutes."]}}